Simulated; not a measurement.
{"formula": "Mg4Rh2AgAu", "space_group": "R-3m", "property": "optical response and colour of a metal", "method": {"name": "r²SCAN", "program": "dft", "known_error": "In our tests on 21 metals, its reflectance near 633 nm missed the measured one by 4 percentage points in the median, but by 19 to 28 in copper, TiN and AuAl₂, and in an earlier test by 38 in VN."}, "notes": ["The spectrum is that of independent particles, without local fields or spin–orbit coupling. The free electrons' damping isn't calculated, but taken as 0.1 eV. The transitions between bands are smeared by 0.1 eV, and their lifetimes, which would smooth peaks and dips, are left out.", "A reflectance is a flat surface's at normal incidence, and the colour is that of its mirror reflection in daylight. They and ε are means over polarisations. The film is free-standing and has that mean ε, and the sunlight is AM1.5G. The sphere is far smaller than the wavelength, and a value for a range is a mean over photon energy. The dip is the lowest clear local minimum from 390 to 750 nm, and its place is only rough.", "The lowest plasmon is taken as the first energy at which ε₁ rises through zero with an ε₂ under 2, or under 5 if that zero is sharp. The strongest peak of energy loss can lie far higher. Over 8 eV ε₁ often grazes zero, so the plasmon can be many eV wide, and another zero could have counted. Its energy hasn't been tested against measurement."], "values": {"unscreened_plasma_energy_of_free_electrons_eV": 5.98, "least_unscreened_plasma_energy_over_polarisations_eV": 5.84, "polarisation_of_plasmon_and_onset": "none, as they are those of the mean ε", "lowest_plasmon_eV": 10.91, "interband_onset_eV": null, "reflectance_percent": {"450 nm": 50, "550 nm": 52, "633 nm": 65, "650 nm": 66}, "permittivity_at_633_nm": {"ε1": -8.7, "ε2": 11}, "dip_in_reflectance": {"wavelength_nm": 490, "reflectance_percent": 47}, "interband_ε2": {"0.5 eV": 81, "0.75 eV": 21, "1 eV": 14, "1.25 eV": 14, "1.5 eV": 13, "2 eV": 9.7, "3 eV": 11, "5 eV": 3.2}, "plasmonic_quality_−ε1/ε2_at_633_nm": 0.83, "colour_CIELAB": {"L*": 79, "a*": 9, "b*": 5, "C*": 10}, "sunlight_absorbed_by_an_opaque_piece_percent": 31, "daylight_through_a_10_nm_film_percent": 40, "width_of_hyperbolic_range_eV": 0.0, "absorption_of_a_small_sphere_in_water_um2_per_um3": {"400 to 700 nm": 23, "700 to 1350 nm": 5.0}, "mean_interband_ε2_from_800_to_2500_nm": 21}, "structure": {"cell": {"a": 4.483, "c": 21.971}, "sites": [["Mg", "6c", 0, 0, 0.1254], ["Mg", "6c", 0, 0, 0.3754], ["Rh", "6c", 0, 0, 0.2501], ["Ag", "3a", 0, 0, 0], ["Au", "3b", 0, 0, 0.5]], "relaxed_in": "r²SCAN", "starting_structure": "a calculated one from the Alexandria database"}, "ground_state": {"method": "r²SCAN", "program": "dft", "energy_above_hull_meV_per_atom": 28, "magnetic_order": "none"}, "notes_on_the_results": {"notes": ["The free electrons' plasma energy is 5.98 eV (6.1 across c and 5.8 along c). The mean ε₁ first rises through zero at 5.80 eV, but with an ε₂ of 3.1 that is too damped to count as a plasmon. With such a loss a zero counts only if its width is under a fifth of its energy, and this one's width is 3.54 eV. The lowest zero that is sharp, or has little loss, is the plasmon at 10.91 eV.", "Up to 8 eV, the mean ε₂ of the transitions between bands has a local peak of 12 at 2.8 eV. It is already over 1 at 0.3 eV, the lowest energy that is looked at, so no onset is given. A clear window, in which it stays under 1 just above the plasmon, is looked for only where the plasmon lies under 5 eV.", "Between 0.5 and 5 eV, a small sphere of it in water absorbs with its most prominent peak at 4.74 eV, where its cross-section for each volume is 127 μm² per μm³ and ε is −2.3 + 3.5i. The sphere's plasmon needs ε₁ near −3.5 and a small ε₂.", "From 7.41 eV to 7.62 eV, ε₁ is negative for one polarisation and positive for another, and that is the widest of several such stretches. But to count as hyperbolic it has to be larger in size than ε₂ in both, and no such range is 0.05 eV wide. Within that stretch it comes nearest at 7.47 eV, where ε is −0.08 + 3.1i across c and 0.08 + 3.2i along c."]}, "run_times": {"this_property": ["r²SCAN single point with independent-particle optics (8 atoms, 500 k-points, 107 bands, k·p interpolation between the k-points): 80 s on 4 vCPUs (AMD EPYC)."]}}